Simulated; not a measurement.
{"formula": "Ba3Sn2P4", "space_group": "P2_1/c", "property": "Bader charges", "method": {"name": "r²SCAN+rVV10, with Bader's analysis of the density", "program": "our DFT code", "known_error": "In our tests on over 100 crystals, our DFT code's and VASP's mean charges of an element differed by 0.01 e in the median, and by about 0.3 e at most, in perchlorates, where our DFT code's match a calculation with all the electrons."}, "notes": ["Sites are numbered by element in the order of the structure's list, and are given only where an element's atoms differ by 0.05 e or more.", "A Bader charge is not an oxidation state: in a salt it's usually smaller, and in an alloy it also counts how the atoms share the space.", "Our own script averages the atoms' charges, and gives any maximum of the density on a bond between two like atoms of a non-metal or metalloid to those atoms.", "The values leave out spin–orbit coupling."], "caution": "The crystal's structure or ground state is in some doubt; see the notes after the results.", "structure": {"cell": {"a": 7.915, "b": 19.515, "c": 7.745, "beta": 112.54}, "sites": [["Ba", "4e", 0.2082, 0.1823, 0.0068], ["Ba", "4e", 0.2604, 0.0664, 0.5129], ["Ba", "4e", 0.2633, 0.5597, 0.5092], ["Sn", "4e", 0.2098, 0.6217, 0.0214], ["Sn", "4e", 0.3158, 0.7421, 0.8919], ["P", "4e", 0.0014, 0.553, 0.7528], ["P", "4e", 0.0425, 0.682, 0.2125], ["P", "4e", 0.4933, 0.5647, 0.243], ["P", "4e", 0.4905, 0.2028, 0.7919]], "relaxed_in": "r²SCAN+rVV10", "starting_structure": "a calculated one from the Materials Project"}, "values": {"mean_charges_e": {"Ba": 1.37, "Sn": 0.66, "P": -1.36}, "charges_of_unlike_sites_e": {"P1": -1.47, "P2": -1.27, "P3": -1.47, "P4": -1.24}, "mean_basin_volumes_Å3": {"Ba": 28.6, "Sn": 24.2, "P": 35.5}}, "ground_state": {"method": "r²SCAN+rVV10", "program": "our DFT code", "energy_above_hull_meV_per_atom": 0, "magnetic_order": "none"}, "notes_on_the_results": {"notes": ["The remaining notes are on the crystal's structure and ground state.", "At its size, the gap in r²SCAN+rVV10 is typically 20 to 40% too narrow, by our tests, and can be under half the real one."]}, "run_times": {"this_property": ["Our DFT code, r²SCAN+rVV10 single point with Bader charges (36 atoms, 48 k-points): 84 s on 16 vCPUs (AMD EPYC)."]}}